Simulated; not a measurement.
{"material": "AlN with Ga on 4.17% of the cation sites and Lu on 4.17% of the cation sites, stress-free", "series": ["AlN with 2 X on cation sites and 2 Lu on cation sites, in a cell of 48 formula units, stress-free: the element X changes", "AlN with 2 Ga on cation sites and 2 X on cation sites, in a cell of 48 formula units, stress-free: the element X changes", "AlN with n Ga on cation sites and n Lu on cation sites, in a cell of 48 formula units, stress-free: the number n changes"], "method": "Plane-wave PAW DFT in our DFT code, with static nuclei, in a neutral periodic cell of 48 formula units, Al44Ga2Lu2N48. Structures were searched with the learned potential PET-MAD, which also proposed the steps, and relaxed on r²SCAN+rVV10's forces at the k-point (¼, ¼, ¼). Values in r²SCAN, PBEsol and LDA are each relaxed again in that functional, on its own lattice, and HSE06's are single points on the r²SCAN+rVV10 structures. Energies, gaps and charges are taken on four k-points that include Γ, after a search for lower electronic states, which also tries spin in the main method, and in the others if the gap is narrow. A gap is between the last filled and the first empty level there, a defect's included. The smooth cutoff is centred at 570 eV, or 510 eV in HSE06. The cell's size and c/a are free, and it keeps its hexagonal shape. The cations are in one fixed quasi-random arrangement. Coordinations are Hoppe's effective ones, with their weighted bond lengths. The dopants' and vacancies' sites aren't searched again in the reversed state, so it can differ in energy. Uniform reversal is a climbing elastic band on which the columns of atoms along c are held in step. The atoms are otherwise free. A barrier is its top over the starting state. That top wasn't tested for a second unstable direction, so a lower way may lie beside it. The polarisation is half the charge that a reversal moves along c, by Berry phases. Those phases, and the images' and the reversed state's energies, are at (¼, ¼, ¼). The steepest slope is the field along c at which the band's own path would run downhill throughout. Nothing is relaxed in a field, so it only estimates the intrinsic coercive field. Real films switch by nuclei and moving walls, at lower fields. The free path holds no atoms, and its barrier depends on the cell's size. It was searched with PET-MAD, on which its way between the saddles rests. The other methods have only the saddle that is highest in the main one.", "known_errors": ["The checks against measurements give mean differences, for r²SCAN+rVV10 unless another method is named. Our marks were set beforehand. A value's is in brackets, and changes between compositions or stresses have to be within 50% of their size, with 80% going the right way.", "The polarisation, against the remanent one of AlScN, AlBN, AlYN, AlGdN, GaScN and ZnMgO films: 7% off on 15 values (mark 10%); the changes are 37% off; 6 of 6 go the right way. This met our marks.", "The steepest slope of a uniform reversal's energy against its polarisation, in stress-free cells, against alloy films' coercive fields: 4.0 times as large on 9 values (mark 50%). This missed our marks. In clamped AlScN it's 6 times. Films switch by nuclei and moving walls.", "That slope's relative changes, against those of coercive fields: the changes are 39% off; 12 of 14 go the right way. This met our marks.", "Barriers have no measured values. Other dopants weren't checked, nor the effects of vacancies.", "VASP's r²SCAN+rVV10 differs by 1% on 6 barriers (of 228 meV per formula unit on average).", "In undoped crystals, on 24 barriers (of 409 meV per formula unit on average), the differences from the RPA are 3% for r²SCAN+rVV10, 4% for r²SCAN, 8% for PBEsol, 4% for LDA and 2% for HSE06.", "The free path is searched twice, the second time harder, and the lower sound one is kept. ", "Our DFT code warns that the Berry phases' mesh is coarse, but 2×2×4 k-points changed 7 polarisations by 0.2% at most.", "Another quasi-random arrangement of the dopants changed 12 uniform barriers by 4% on average, and 19 meV per formula unit at most."], "starting_state": {"r²SCAN+rVV10": {"a_A": 3.132, "c_A": 5.005, "c_over_a": 1.598, "mean_u": 0.3823, "least_and_most_buckling_of_a_column_A": [0.45, 0.62], "volume_per_cation_site_A3": 21.26, "by_element": {"Al": {"coordination": 4.0, "bond_A": 1.893, "bader_charge_e": 2.5}, "Ga": {"coordination": 4.0, "bond_A": 1.949, "bader_charge_e": 1.65}, "Lu": {"coordination": 4.0, "bond_A": 2.126, "bader_charge_e": 1.93}, "N": {"coordination": 3.9, "bond_A": 1.899, "bader_charge_e": -2.44}}}, "gap_eV": {"r²SCAN+rVV10": 4.57, "HSE06": 5.32}}, "uniform_reversal": {"by the layered hexagonal structure": {"motion": "Each buckled layer flattens, and buckles the other way.", "barrier_meV_per_formula_unit": {"r²SCAN+rVV10": 230.3, "r²SCAN": 239.6, "PBEsol": 196.5, "LDA": 196.0, "HSE06": 228.9}, "polarisation_uC_per_cm2": {"r²SCAN+rVV10": 132.0, "r²SCAN": 131.8, "PBEsol": 130.9, "LDA": 133.1}, "steepest_slope_as_a_field_there_and_back_MV_per_cm": {"r²SCAN+rVV10": [31.0, 30.9], "r²SCAN": [31.7, 32.0], "PBEsol": [26.6, 27.0], "LDA": [27.5, 27.4]}, "reversed_state's_energy_meV_per_formula_unit": {"r²SCAN+rVV10": 0.8, "r²SCAN": 0.8, "PBEsol": 0.8, "LDA": 0.8}, "r²SCAN+rVV10": {"anions'_mean_travel_against_the_cations_A": 1.178, "effective_charge_of_an_anion_over_that_travel_e": -2.97, "images": {"charge_switched_uC_per_cm2": [0.0, 8.2, 20.8, 39.8, 66.9, 102.7, 132.9, 161.4, 197.3, 224.3, 243.3, 255.8, 264.0], "energy_meV_per_formula_unit": [0.0, 17.4, 67.6, 139.8, 205.8, 230.3, 227.1, 230.5, 205.8, 139.7, 67.6, 18.1, 0.8], "largest_force_left_eV_per_A": 0.07}}, "top": {"r²SCAN+rVV10": {"a_A": 3.299, "c_A": 4.269, "c_over_a": 1.294, "mean_u": 0.5243, "least_and_most_buckling_of_a_column_A": [-0.11, -0.08], "volume_per_cation_site_A3": 20.11, "by_element": {"Al": {"coordination": 4.4, "bond_A": 1.935, "bader_charge_e": 2.52}, "Ga": {"coordination": 4.4, "bond_A": 1.992, "bader_charge_e": 1.71}, "Lu": {"coordination": 4.8, "bond_A": 2.147, "bader_charge_e": 1.93}, "N": {"coordination": 4.3, "bond_A": 1.942, "bader_charge_e": -2.46}}}, "gap_eV": {"r²SCAN+rVV10": 3.54, "HSE06": 4.29}}}}, "lowest_free_path_found": {"search": "PET-MAD relaxed 10 paths, towards 1 reversed state. The one that was kept, by its r²SCAN+rVV10 top, began as the route by the layered hexagonal structure, taken by single columns. It has 22 high summits in PET-MAD, of which r²SCAN+rVV10 refined 1.", "barrier_meV_per_formula_unit": {"r²SCAN+rVV10": 88.4, "r²SCAN": 84.6, "PBEsol": 86.1, "LDA": 89.7, "HSE06": 84.4}, "r²SCAN+rVV10": {"barrier_eV_per_cell": 4.24, "barrier_over_the_lowest_uniform_one": 0.38, "columns_at_the_top": {"under a fifth of the way": 10, "on their way": 1, "over four fifths of the way": 13}}, "top": {"r²SCAN+rVV10": {"a_A": 3.142, "c_A": 5.073, "c_over_a": 1.615, "mean_u": 0.518, "least_and_most_buckling_of_a_column_A": [-0.64, 0.67], "volume_per_cation_site_A3": 21.68, "by_element": {"Al": {"coordination": 3.9, "bond_A": 1.888, "bader_charge_e": 2.5}, "Ga": {"coordination": 4.0, "bond_A": 1.948, "bader_charge_e": 1.66}, "Lu": {"coordination": 4.0, "bond_A": 2.13, "bader_charge_e": 1.95}, "N": {"coordination": 3.9, "bond_A": 1.894, "bader_charge_e": -2.44}}}, "gap_eV": {"r²SCAN+rVV10": 4.09, "HSE06": 4.82}}}, "changes": {"from": "AlN, stress-free", "the barrier to uniform reversal by the layered hexagonal structure, in meV per formula unit": {"r²SCAN+rVV10": 4.1, "r²SCAN": 4.8, "PBEsol": 2.0, "LDA": 1.9, "HSE06": 5.3, "methods_agree_on_the_sign": "too close to tell"}, "the barrier on the lowest free path found, in meV per formula unit": {"r²SCAN+rVV10": -6.6, "r²SCAN": -6.8, "PBEsol": -6.4, "LDA": -6.3, "HSE06": -7.6, "methods_agree_on_the_sign": "yes"}, "the polarisation that reverses by the layered hexagonal structure, in μC/cm²": {"r²SCAN+rVV10": -3.0, "r²SCAN": -2.9, "PBEsol": -2.9, "LDA": -2.9, "methods_agree_on_the_sign": "yes"}}, "r²SCAN+rVV10_structure_at_the_top_by_the_layered_hexagonal_structure": {"cell_A": [[9.896, 0.0, 0.0], [0.0, 11.427, 0.0], [0.0, 0.0, 8.538]], "fractional_positions": {"Al": "0.9998 0.0007 0.9642; 0.1655 0.2491 0.9641; 0.0006 0.1663 0.2129; 0.1631 0.4154 0.2080; 0.9984 0.0012 0.4645; 0.1626 0.2474 0.4647; 0.0000 0.1658 0.7157; 0.1613 0.4143 0.7208; 0.9982 0.5005 0.9650; 0.1638 0.7523 0.9639; 0.0032 0.6674 0.2137; 0.1650 0.9176 0.2122; 0.9964 0.4992 0.4642; 0.1642 0.7542 0.4652; 0.0016 0.6658 0.7156; 0.1653 0.9182 0.7167; 0.3314 0.0011 0.9653; 0.5010 0.2463 0.9659; 0.3311 0.1674 0.2110; 0.5025 0.4091 0.2104; 0.5036 0.2430 0.4622; 0.3316 0.1662 0.7175; 0.3336 0.4998 0.9646; 0.4986 0.7542 0.9577; 0.3293 0.6721 0.2066; 0.4973 0.9221 0.2109; 0.4970 0.7578 0.4716; 0.3311 0.6726 0.7224; 0.5001 0.9212 0.7183; 0.6683 0.0001 0.9649; 0.8339 0.2483 0.9634; 0.6690 0.1650 0.2138; 0.8360 0.4109 0.2123; 0.6693 0.9998 0.4640; 0.8347 0.2487 0.4653; 0.6688 0.1648 0.7146; 0.8359 0.4144 0.7162; 0.6681 0.4960 0.9600; 0.8365 0.7517 0.9569; 0.8371 0.9193 0.2134; 0.6723 0.4940 0.4681; 0.8382 0.7522 0.4724; 0.6665 0.6671 0.7140; 0.8342 0.9186 0.7156", "Ga": "0.3318 0.0011 0.4630; 0.5021 0.4117 0.7167", "Lu": "0.3340 0.5008 0.4672; 0.6664 0.6671 0.2177", "N": "0.0008 0.0023 0.2253; 0.1657 0.2500 0.2246; 0.9992 0.1648 0.4777; 0.1499 0.4082 0.4794; 0.9999 0.0008 0.7282; 0.1656 0.2487 0.7289; 0.9997 0.1663 0.9757; 0.1640 0.4156 0.9751; 0.9985 0.5006 0.2237; 0.1653 0.7514 0.2242; 0.0026 0.6649 0.4788; 0.1616 0.9181 0.4768; 0.9986 0.5006 0.7300; 0.1635 0.7528 0.7298; 0.9994 0.6666 0.9751; 0.1649 0.9176 0.9769; 0.3306 0.0025 0.2191; 0.4996 0.2437 0.2238; 0.3320 0.1704 0.4778; 0.5165 0.4043 0.4725; 0.3313 0.0005 0.7328; 0.5011 0.2426 0.7293; 0.3319 0.1677 0.9755; 0.5013 0.4135 0.9790; 0.3332 0.5014 0.2124; 0.4831 0.7615 0.2282; 0.3313 0.6850 0.4836; 0.5036 0.9216 0.4800; 0.3297 0.5015 0.7382; 0.5000 0.7540 0.7267; 0.3325 0.6700 0.9713; 0.5003 0.9197 0.9740; 0.6680 0.9986 0.2247; 0.8356 0.2470 0.2270; 0.6698 0.1638 0.4754; 0.8361 0.4142 0.4787; 0.6684 0.0003 0.7289; 0.8337 0.2485 0.7262; 0.6689 0.1657 0.9778; 0.8345 0.4140 0.9746; 0.6692 0.4825 0.2268; 0.8506 0.7589 0.2319; 0.6655 0.6661 0.4869; 0.8341 0.9183 0.4790; 0.6709 0.4990 0.7269; 0.8358 0.7513 0.7226; 0.6672 0.6671 0.9629; 0.8343 0.9166 0.9748"}}, "run_times": ["one route's r²SCAN+rVV10 relaxations and elastic bands in our DFT code, with starts and steps from PET-MAD (96 atoms): 567 s on 8 vCPUs (AMD EPYC 9755).", "a search for paths with PET-MAD, and its r²SCAN+rVV10 saddles in our DFT code, 2 runs (96 atoms): 2,551 to 5,031 s each on 16 vCPUs (AMD EPYC 9755, Intel Xeon 6975P-C).", "r²SCAN+rVV10 single points in our DFT code, with a search for lower electronic states and Bader charges (96 atoms): 517 s on 8 vCPUs (AMD EPYC 9755).", "the phases, bands and saddle relaxed again in r²SCAN, in our DFT code, with steps from PET-MAD (96 atoms): 471 s on 8 vCPUs (AMD EPYC 9755).", "r²SCAN single points in our DFT code, with a search for lower electronic states (96 atoms): 122 s on 8 vCPUs (AMD EPYC 9755).", "the phases, bands and saddle relaxed again in PBEsol, in our DFT code, with steps from PET-MAD (96 atoms): 284 s on 8 vCPUs (AMD EPYC 9755).", "PBEsol single points in our DFT code, with a search for lower electronic states (96 atoms): 76 s on 8 vCPUs (AMD EPYC 9755).", "the phases, bands and saddle relaxed again in LDA, in our DFT code, with steps from PET-MAD (96 atoms): 269 s on 8 vCPUs (AMD EPYC 9755).", "LDA single points in our DFT code, with a search for lower electronic states (96 atoms): 62 s on 8 vCPUs (AMD EPYC 9755).", "HSE06 single points in our DFT code, with a search for lower electronic states (96 atoms): 33 s on one H100.", "r²SCAN+rVV10 single points in our DFT code, with a search for lower electronic states and Berry phases (96 atoms): 128 s on 8 vCPUs (AMD EPYC 9755).", "r²SCAN single points in our DFT code, with a search for lower electronic states and Berry phases (96 atoms): 138 s on 8 vCPUs (AMD EPYC 9755).", "PBEsol single points in our DFT code, with a search for lower electronic states and Berry phases (96 atoms): 124 s on 8 vCPUs (AMD EPYC 9755).", "LDA single points in our DFT code, with a search for lower electronic states and Berry phases (96 atoms): 78 s on 8 vCPUs (AMD EPYC 9755)."]}